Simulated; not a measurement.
{"formula": "Y3HfSb4", "space_group": "P2/c", "property": "plasma frequency and Fermi velocity", "method": {"name": "r²SCAN+rVV10", "program": "The DFT code and BoltzTraP2 26.3.1", "known_error": "In our tests on 28 metals, its plasma frequencies missed the measured ones by 13% in the median and were mostly too high, most of all in the magnets Fe and FeSn, at 1.7 and 2.6 times the measured."}, "notes": ["BoltzTraP2 interpolated the bands from 389 irreducible k-points. The sums over the Fermi surface are at 300 K, without spin–orbit coupling. The plasma frequency is Drude's, unscreened. All electrons are taken to have one mean free path λ, which isn't calculated. Correlations that make electrons heavier are left out."], "structure": {"cell": {"a": 7.44, "b": 8.578, "c": 7.418, "beta": 109.54}, "sites": [["Y", "2e", 0, 0.125, 0.25], ["Y", "2e", 0, 0.6254, 0.25], ["Y", "2f", 0.5, 0.3746, 0.25], ["Hf", "2f", 0.5, 0.8745, 0.25], ["Sb", "4g", 0.2563, 0.3679, 0.5069], ["Sb", "4g", 0.2632, 0.1179, 0.9997]], "relaxed_in": "r²SCAN+rVV10", "starting_structure": "a calculated one from the Alexandria database"}, "values": {"plasma_frequency_eV": 3.6, "rms_fermi_velocity_1e5_m_per_s": 7.28, "resistivity_times_mean_free_path_1e-16_ohm_m2": 27.9, "lowest_plasma_frequency_eV": 3.52, "highest_plasma_frequency_eV": 3.7, "resistivity_times_mean_free_path_along_best_axis_1e-16_ohm_m2": 26.8, "resistivity_times_mean_free_path_along_worst_axis_1e-16_ohm_m2": 28.6}, "ground_state": {"method": "r²SCAN+rVV10", "program": "dft", "energy_above_hull_meV_per_atom": 46, "magnetic_order": "none"}, "notes_on_the_results": {"notes": ["The plasma frequency is 3.70 eV at 9° from [101], 3.58 along b and 3.52 at 8° from [10−1], with a root mean square of 3.60. On their own k-mesh, these sums have 0.26 states per eV and atom at the Fermi level.", "The resistivity times λ is 26.8 × 10⁻¹⁶ Ω m² at 15° from [101], 28.4 at 15° from [10−1] and 28.6 along b, with a harmonic mean of 27.9."]}, "run_times": {"this_property": ["r²SCAN+rVV10 single point with band energies, 5 runs (16 atoms, 120 k-points): from 36 s (bands at 62 k-points) to 86 s (bands at 320 k-points) on 16 vCPUs (Intel Xeon), summing to 5.0 min.", "BoltzTraP2, band interpolation and Boltzmann transport, 3 runs (16 atoms, 6 bands): from 4 s (62 irreducible k-points) to 5 s (150 irreducible k-points) on 4 vCPUs (AMD EPYC), summing to 13 s.", "Together these used 82 vCPU-minutes."]}}